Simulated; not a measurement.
{"formula": "Ba4RhAuCl2", "space_group": "P2/m", "property": "Bader charges", "method": {"name": "r²SCAN+rVV10, with Bader's analysis of the density", "program": "our DFT code", "known_error": "In our tests on over 100 crystals, our DFT code's and VASP's mean charges of an element differed by 0.01 e in the median, and by about 0.3 e at most, in perchlorates, where our DFT code's match a calculation with all the electrons."}, "notes": ["A Bader charge is not an oxidation state: in a salt it's usually smaller, and in an alloy it also counts how the atoms share the space.", "Our own script averages the atoms' charges, and gives any maximum of the density on a bond between two like atoms of a non-metal or metalloid to those atoms.", "Electrons between the atoms, as in an electride, count as an atom's unless the density has a maximum there.", "The values leave out spin–orbit coupling."], "caution": "The crystal's structure or ground state is in some doubt; see the notes after the results.", "structure": {"cell": {"a": 7.716, "b": 4.459, "c": 8.313, "beta": 107.85}, "sites": [["Ba", "2m", 0.2401, 0, 0.7701], ["Ba", "2n", 0.2303, 0.5, 0.2263], ["Rh", "1a", 0, 0, 0], ["Au", "1e", 0.5, 0.5, 0], ["Cl", "1f", 0, 0.5, 0.5], ["Cl", "1g", 0.5, 0, 0.5]], "relaxed_in": "r²SCAN+rVV10", "starting_structure": "a calculated one from the Alexandria database"}, "values": {"mean_charges_e": {"Ba": 1.23, "Rh": -1.74, "Au": -1.38, "Cl": -0.9}, "mean_basin_volumes_Å3": {"Ba": 30.0, "Rh": 39.3, "Au": 41.7, "Cl": 35.7}}, "ground_state": {"method": "r²SCAN+rVV10", "program": "our DFT code", "energy_above_hull_meV_per_atom": 42, "magnetic_order": "ferromagnetic", "kind_of_order_is_decided_in_this_method": false}, "notes_on_the_results": {"notes": ["The remaining notes are on the crystal's structure and ground state.", "The magnetic order is undecided, since no order with opposed spins was tried. DFT often gives a metal weak moments that the real one lacks, so this one's may not be real."]}, "run_times": {"this_property": ["Our DFT code, r²SCAN+rVV10 single point with Bader charges (8 atoms, 336 k-points, spin-polarised): 2.1 min on 16 vCPUs (Intel Xeon)."]}}